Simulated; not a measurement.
{"formula": "SrNiPtGe2", "space_group": "I-4m2", "property": "optical response and colour of a metal", "method": {"name": "r²SCAN", "program": "dft", "known_error": "In our tests on 21 metals, its reflectance near 633 nm missed the measured one by 4 percentage points in the median, but by 19 to 28 in copper, TiN and AuAl₂, and in an earlier test by 38 in VN."}, "notes": ["The spectrum is that of independent particles, without local fields or spin–orbit coupling. The free electrons' damping isn't calculated, but taken as 0.1 eV. The transitions between bands are smeared by 0.1 eV, and their lifetimes, which would smooth peaks and dips, are left out.", "A reflectance is a flat surface's at normal incidence, and the colour is that of its mirror reflection in daylight. They and ε are means over polarisations. The film is free-standing and has that mean ε, and the sunlight is AM1.5G. The sphere is far smaller than the wavelength, and a value for a range is a mean over photon energy. The dip is the lowest clear local minimum from 390 to 750 nm, and its place is only rough.", "The lowest plasmon is taken as the first energy at which ε₁ rises through zero with an ε₂ under 2, or under 5 if that zero is sharp. The strongest peak of energy loss can lie far higher. Over 8 eV ε₁ often grazes zero, so the plasmon can be many eV wide, and another zero could have counted. Its energy hasn't been tested against measurement."], "values": {"unscreened_plasma_energy_of_free_electrons_eV": 5.08, "least_unscreened_plasma_energy_over_polarisations_eV": 4.86, "polarisation_of_plasmon_and_onset": "none, as they are those of the mean ε", "lowest_plasmon_eV": 14.13, "interband_onset_eV": null, "reflectance_percent": {"450 nm": 46, "550 nm": 39, "633 nm": 39, "650 nm": 43}, "permittivity_at_633_nm": {"ε1": -0.06, "ε2": 8.6}, "dip_in_reflectance": {"wavelength_nm": 600, "reflectance_percent": 36}, "interband_ε2": {"0.5 eV": 52, "0.75 eV": 30, "1 eV": 13, "1.25 eV": 9.5, "1.5 eV": 8.7, "2 eV": 8.2, "3 eV": 11, "5 eV": 6.6}, "plasmonic_quality_−ε1/ε2_at_633_nm": 0.01, "colour_CIELAB": {"L*": 69, "a*": 2, "b*": -8, "C*": 8}, "sunlight_absorbed_by_an_opaque_piece_percent": 43, "daylight_through_a_10_nm_film_percent": 40, "width_of_hyperbolic_range_eV": 0.0, "absorption_of_a_small_sphere_in_water_um2_per_um3": {"400 to 700 nm": 20, "700 to 1350 nm": 10}, "mean_interband_ε2_from_800_to_2500_nm": 20}, "structure": {"cell": {"a": 4.258, "c": 10.449}, "sites": [["Sr", "2a", 0, 0, 0], ["Ni", "2c", 0, 0.5, 0.25], ["Pt", "2d", 0, 0.5, 0.75], ["Ge", "4e", 0, 0, 0.3667]], "relaxed_in": "r²SCAN", "starting_structure": "a calculated one from the Alexandria database"}, "ground_state": {"method": "r²SCAN", "program": "dft", "energy_above_hull_meV_per_atom": 52, "magnetic_order": "none"}, "notes_on_the_results": {"notes": ["The free electrons' plasma energy is 5.08 eV (5.2 across c and 4.9 along c). The mean ε₁ first rises through zero at 1.96 eV, but with an ε₂ of 8.5 that is too damped to count as a plasmon. The lowest zero that is sharp, or has little loss, is the plasmon at 14.13 eV.", "Up to 8 eV, the mean ε₂ of the transitions between bands has local peaks of 13 at 2.7 eV and 7.1 at 4.8 eV. It is already over 1 at 0.3 eV, the lowest energy that is looked at, so no onset is given. A clear window, in which it stays under 1 just above the plasmon, is looked for only where the plasmon lies under 5 eV.", "At 633 nm, depending on the polarisation, it reflects 42% across c and 34% along c, a contrast of 9 points by the unrounded values.", "Between 0.5 and 5 eV, a small sphere of it in water absorbs with its most prominent peak at 3.69 eV, where its cross-section for each volume is 56 μm² per μm³ and ε is −0.86 + 5.0i. The sphere's plasmon needs ε₁ near −3.5 and a small ε₂.", "From 5.67 eV to 6.49 eV, ε₁ is negative for one polarisation and positive for another, and that is the widest of several such stretches. But to count as hyperbolic it has to be larger in size than ε₂ in both, and no such range is 0.05 eV wide. Within that stretch it comes nearest at 6.00 eV, where ε is 1.4 + 6.4i across c and −0.73 + 6.4i along c."]}, "run_times": {"this_property": ["r²SCAN single point with independent-particle optics (5 atoms, 600 k-points, 83 bands, k·p interpolation between the k-points): 28 s on 4 vCPUs (AMD EPYC)."]}}